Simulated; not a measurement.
{"formula": "Cu3PSe3S", "space_group": "Cm", "property": "point defect", "of": {"defect": "Se vacancy", "site": ["Se", "4b", 0.1388, 0.2603, 0.2568]}, "method": {"name": "DD-RSH-CAM supercell at one k-point, with the atoms held where r²SCAN left them after a search in PBEsol, and corrected for its size", "program": "VASP 6.6.1, with our DFT code for the band gap and the permittivities, and pydefect 0.10.1 for the correction", "known_error": "Seven anion vacancies' levels were 0.2 eV from measured ones on average."}, "notes": ["Those differ slightly, which adds to the error of any difference between the runs, and can by itself fail a check.", "The remaining notes are on the crystal's structure and ground state.", "r²SCAN puts Cu's and Ag's filled d levels too high, so such a compound's gap is typically 0.6 to 1.1 eV too narrow, and can close."], "caution": "Some of these results are doubtful; see the notes after them.", "values": {"host_band_gap_eV": 1.3, "stable_charges": [0], "further_charges_may_be_stable": true, "transition_levels": []}, "structure": {"cell": {"a": 7.631, "b": 7.695, "c": 6.525, "beta": 125.21}, "sites": [["Cu", "2a", 0, 0, 0], ["Cu", "4b", 0.0215, 0.2646, 0.5257], ["P", "2a", 0.5215, 0, 0.0083], ["Se", "2a", 0.1551, 0, 0.7593], ["Se", "4b", 0.1388, 0.2603, 0.2568], ["S", "2a", 0.6315, 0, 0.7748]], "relaxed_in": "r²SCAN", "starting_structure": "a calculated one from the Open Quantum Materials Database"}, "ground_state": {"method": "r²SCAN", "program": "our DFT code", "energy_above_hull_meV_per_atom": 11, "magnetic_order": "none"}, "notes_on_the_results": {"notes": ["Charges from +2 to 0 were calculated, in a supercell of 48 atoms whose images lie 10.1 Å apart. There, at one mean-value k-point, away from Γ, VASP relaxed seven defect structures with PBEsol, and then, with r²SCAN, the best at each charge that the defect held. A relaxation stops, often at its first step in the second functional, once it is predicted to gain under 4 meV more in the first or 8 meV in the second, and that gain is counted. One that runs out of steps may have up to 50 meV left. The size correction (after Kumagai and Oba) uses a static permittivity of 12.4 to 13.0 by axis, from our DFT code's perturbation theory with r²SCAN. That functional gives this crystal a direct gap of only 0.52 eV, so the permittivity is a rough one, from a coarse k-mesh that avoids the points of high symmetry. Of two sites it is on the one that is lowest at a charge of +2, by 0.16 eV in PBEsol. Its other charges were started only there, and on another site its levels may differ.", "VASP then ran DD-RSH-CAM on one of the defect's structures and on the perfect cell, with the atoms held. Those are the states that were stable in r²SCAN or might become so, and the hybrid hasn't tested any other charge. The valence-band top is the perfect cell's highest level, moved by r²SCAN's step from its k-point to the true top, and the gap of 1.3 eV is DD-RSH-CAM's by our DFT code. DD-RSH-CAM's share of exact exchange falls from 100% at short range to 8% at long range, which is the inverse of the crystal's electronic permittivity, and is half way between at 0.4 Å. In our tests DD-RSH-CAM gives Cu₂O its measured gap, but makes those of CuCl, CuBr and CuI 0.5 to 0.8 eV too wide.", "The defect is neutral at every Fermi level, with no level found in the gap. No positive state was found to be stable in the gap. No negative state was found to be stable in the gap.", "Counting from the valence-band top, the study from r²SCAN's energies, in HSE06's gap of 1.1 eV, has no level in the gap.", "At a charge of 0, its nearest P (at first 2.27 Å away) moves about 0.25 Å inwards, and its 3 nearest Cu (at first 2.39 to 2.43 Å away) move about 0.55 Å outwards.", "No run was made at a negative charge, since the search stops where PBEsol shows no level of the defect's own for more electrons, so such a state isn't ruled out.", "The remaining notes are on the crystal's structure and ground state.", "The crystal lies 11 meV per atom above another structure of this formula, one from our own calculations in space group Pmn2_1."]}, "run_times": {"this_property": ["Our DFT code, r²SCAN DFPT permittivity and Born charges with their ground state (8 atoms, 245 k-points, further k-points of its own for the field's response): 1.8 min on 16 vCPUs (AMD EPYC).", "Our DFT code, RPA@r²SCAN dielectric matrix at one q-point with its ground state (8 atoms, 4 k-points, 653 empty bands, 150 eV screening cutoff): 22 s on 16 vCPUs (AMD EPYC).", "Our DFT code, DD-RSH-CAM single point (8 atoms, 100 k-points): 92 s on 16 vCPUs (AMD EPYC).", "Our DFT code, DD-RSH-CAM's screened stand-in single point with band energies (8 atoms, 100 k-points, bands at 3 k-points): 2.0 min on 16 vCPUs (AMD EPYC).", "Our DFT code, r²SCAN single point (8 atoms, 60 k-points): 7 s on 4 vCPUs (Intel Xeon 6975P-C).", "Our DFT code, HSE06 single point with band energies (8 atoms, 100 k-points, bands at 3 k-points): 86 s on 16 vCPUs (AMD EPYC).", "Our DFT code, r²SCAN single point with band energies (8 atoms, 128 k-points, bands at 4 k-points): 14 s on 4 vCPUs (AMD EPYC).", "Our DFT code, r²SCAN DFPT permittivity and Born charges with their ground state (8 atoms, 60 k-points): 2.8 min on 16 vCPUs (AMD EPYC).", "Our DFT code, r²SCAN DFPT Γ-point phonons with their ground state (8 atoms, 60 k-points): 11 min on 16 vCPUs (AMD EPYC).", "pydefect, finite-size charge corrections, 4 runs: 2 s each on 4 vCPUs (AMD EPYC), summing to 8 s.", "Its runs, timed or not, include those on the perfect crystal, and the semilocal search for the defect's structures."]}}